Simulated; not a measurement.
{"formula": "Y2O3", "space_group": "Ia-3", "property": "point defect", "of": {"defect": "Ge on Y's site", "site": ["Y", "8a", 0, 0, 0]}, "method": {"name": "DD-RSH-CAM supercell at one k-point, with the atoms relaxed from where r²SCAN left them after a search in PBEsol, and corrected for its size, with r²SCAN's changes of energy in a larger supercell of 160 atoms", "program": "VASP 6.6.1, with our DFT code for the band gap and the permittivities, and pydefect 0.10.1 for the correction", "known_error": "Seventeen donors' levels were 0.19 eV from measured ones on average, but the six deeper than 0.1 eV were 0.4 off and the worst 1.7; those tests had no larger supercell and no relaxation in the hybrid. This method failed a later check on impurities of many sorts, though it would have passed without the cases in Ge. It missed 6 of 24 measured levels, and we allowed at most a fifth. With each missed one put at a band edge, it was off by 19% of the gap on average, and a guess of mid-gap by 28%. That leaves out 82 more, which it hadn't settled or hadn't been run for. Of the 17 in hosts other than Ge it missed 3, and was off by 14%, against that guess's 25%."}, "notes": ["VASP then relaxed the perfect cell and three of the defect's structures in DD-RSH-CAM, on the same lattice. The perfect cell's atoms moved by up to 0.02 Å, which gained 0.07 eV, and the defect's structures were given the same moves beforehand. The valence-band top is the perfect cell's highest level, moved by r²SCAN's step from its k-point to the true top, and the gap of 7.1 eV is DD-RSH-CAM's by our DFT code. DD-RSH-CAM's share of exact exchange falls from 100% at short range to 27% at long range, which is the inverse of the crystal's electronic permittivity, and is half way between at 0.3 Å.", "Only the nearest neighbours are listed, so longer bonds may be left out. An element's sites are numbered in the order in which the structure lists them.", "In our tests on nine oxides of Zn, Cd or main-group metals, DD-RSH-CAM's gap was always wider than the measured one, by 0.7 eV on average. So this gap may be too wide, and levels may lie nearer one edge or both than is given.", "The remaining notes are on the crystal's structure and ground state.", "The gap in r²SCAN is typically 20 to 30% too narrow, by our tests."], "caution": "The crystal's structure or ground state is in some doubt; see the notes after the results.", "values": {"host_band_gap_eV": 7.06, "stable_charges": [1, -1], "transition_levels": [{"charges": "+1/-1", "above_valence_band_eV": 4.56, "below_conduction_band_eV": 2.5}]}, "structure": {"cell": {"a": 10.61}, "sites": [["Y", "8a", 0, 0, 0], ["Y", "24d", 0.2826, 0, 0.25], ["O", "48e", 0.0983, 0.1408, 0.6299]], "relaxed_in": "r²SCAN", "starting_structure": "a measured one from the Crystallography Open Database"}, "ground_state": {"method": "r²SCAN", "program": "our DFT code", "energy_above_hull_meV_per_atom": 0, "magnetic_order": "none"}, "notes_on_the_results": {"notes": ["Charges from +1 to −1 were calculated, in a supercell of 80 atoms whose images lie 10.6 Å apart. There, at one mean-value k-point, away from Γ, VASP relaxed 24 defect structures with PBEsol, and then, with r²SCAN, the best at each charge that the defect held. A relaxation stops, often at its first step in the second functional, once it is predicted to gain under 4 meV more in the first or 8 meV in the second, and that gain is counted. One that runs out of steps may have up to 50 meV left. The size correction (after Kumagai and Oba) uses a static permittivity of 12.8. Each of two sites of Y had its own search through the charges. The numbers here are for the site Y1, on which the defect costs least in r²SCAN, to within 0.05 eV, at a charge of −1.", "With r²SCAN, VASP also relaxed the states that are stable or nearly so in a larger supercell, of 160 atoms whose images lie 15.0 Å apart, and corrected them likewise. That changed their energies by −0.02 eV at +1, −0.08 eV at 0 and −0.01 eV at −1. DD-RSH-CAM wasn't run in that cell, and its energies at those charges are given the same changes.", "As the Fermi level rises through the gap, the defect's charge goes from +1 to −1. (+1/−1) lies 4.56 eV above the valence-band top and 2.50 eV below the conduction-band bottom. It takes more than one electron at once (negative U), and there the charge 0 lies 0.38 eV higher.", "Counting from the valence-band top, the study from r²SCAN's energies, in HSE06's gap of 5.7 eV, has (+1/−1) at 3.61 eV. That puts (+1/−1) 2.04 eV below HSE06's conduction-band bottom.", "At a charge of +1, it has 6 O at 1.97 Å, where Y had 6 O at 2.28 Å. At a charge of −1, it has 3 O at 1.95 to 1.98 Å, where Y had 6 O at 2.28 Å (of which 3 O are now 2.95 to 3.07 Å away), and lies 0.4 Å off the site.", "The defect's own relaxation in DD-RSH-CAM gained 0.05 eV at +1, 0.47 eV at 0 and 0.19 eV at −1.", "The following capture's numbers are only for information, and aren't settled, since one of its two states isn't counted as stable. At a charge of −1 the defect can capture a hole from the valence-band top, which frees 4.18 eV. The atoms then move, by 6.5 amu^½ Å in mass-weighted distance, and give 1.39 eV to phonons, so the emission peaks at 2.79 eV. Of that relaxation, 0.35 eV is the correction for the cell's size, mostly for the ions' polarisation beyond it. The motion and its forces are only those within the cell. By the forces that set off that motion, the phonons' mean energy is 59 meV, and so the Huang–Rhys factor is 24. That makes the band 0.67 eV wide at half its height in the cold, and 0.75 eV at 300 K. The two states' parabolas cross 1.4 eV up, which is the classical barrier to capture without light. Any error in DD-RSH-CAM's gap passes into these energies. This capture is at the level (0/−1), 4.18 eV above the valence-band top and 2.87 eV below the conduction-band bottom. That isn't among the levels above, since the state at a charge of 0 misses being stable by 0.38 eV where it comes nearest. In that state, with one unpaired electron and 48% of the atoms' spin on one Ge, it has 3 O at 1.85 Å, where Y had 6 O at 2.28 Å (of which 3 O are now 2.63 to 2.75 Å away), and lies 0.3 Å off the site.", "The levels on the other site are only for information, and are from r²SCAN's energies in the first supercell, counted from HSE06's valence-band top. On Y2 it costs as much in mid-gap, and has (+1/−1) at 3.67 eV.", "The functionals r²SCAN, HSE06 and DD-RSH-CAM agree that this defect can turn positive (a donor level) or negative (an acceptor level), and that it is stable at a charge of +1 and −1. A level counts here however deep it is, and needn't dope the crystal. The one level that can be compared is (+1/−1): r²SCAN, HSE06 and DD-RSH-CAM put it 64%, 62% and 65% of the way up their gaps, and differ by 3% of the gap. These results aren't independent: each hybrid starts from r²SCAN's structures and spins and tries no other charge, and r²SCAN takes HSE06's band edges.", "Across a series of dopants on Y's site in this crystal, r²SCAN, HSE06 and DD-RSH-CAM mostly agree on the trend of the levels that all three give as values. Among 10 dopants, 11 pairs of those levels have the same charges and lie at least 5% of the gap apart in some functional, and all three put 9 of these pairs in the same order. That leaves out any level that one of them doesn't settle, on which they may agree less. On whether a dopant can turn positive, negative, both or neither anywhere in the gap, they agree for 6 of the 8 whose stable charges all three give.", "The remaining notes are on the crystal's structure and ground state.", "Only estimates put some other structures of this formula higher, so one may still be lower. They rest partly on a stored DFT result in ABINIT's r²SCAN, shifted by a fit to the scale of our DFT code's r²SCAN, and partly on structures that a learned potential relaxed, and DFT didn't."]}, "run_times": {"this_property": ["Our DFT code, r²SCAN DFPT permittivity and Born charges with their ground state (40 atoms, 3×3×3 k-mesh, further k-points of its own for the field's response): 73 s on 4 vCPUs (AMD EPYC 9R45).", "Our DFT code, RPA@r²SCAN dielectric matrix at one q-point with its ground state (40 atoms, 1 k-point, 2,492 empty bands, 100 eV screening cutoff): 53 s on 16 vCPUs (AMD EPYC).", "Our DFT code, DD-RSH-CAM single point (40 atoms, 2×2×2 k-mesh): 71 s on 16 vCPUs (AMD EPYC).", "Our DFT code, DD-RSH-CAM's screened stand-in single point with band energies (40 atoms, 2×2×2 k-mesh, bands at 2 k-points): 2.0 min on 16 vCPUs (AMD EPYC).", "Our DFT code, r²SCAN single point (40 atoms, 3×3×3 k-mesh): 11 s on 4 vCPUs (Intel Xeon 6975P-C).", "Our DFT code, HSE06 single point with band energies (40 atoms, 2×2×2 k-mesh, bands at 2 k-points): 1.7 min on 16 vCPUs (AMD EPYC).", "Our DFT code, r²SCAN single point with band energies (40 atoms, 32 k-points, bands at 4 k-points): 79 s on 4 vCPUs (AMD EPYC 7R43).", "Our DFT code, r²SCAN DFPT Γ-point phonons, permittivity and Born charges with their ground state (40 atoms, 3×3×3 k-mesh, further k-points of its own for the field's response): 6 s on one H100 GPU.", "pydefect, finite-size charge corrections, 27 runs: 2 to 4 s each on 4 vCPUs, summing to 60 s.", "Its runs, timed or not, include those on the perfect crystal, and the semilocal search for the defect's structures."]}}